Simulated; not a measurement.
{"formula": "SrTiO3", "space_group": "I4/mcm", "property": "quasiparticle band gap", "method": {"name": "G₀W₀ from r²SCAN with the DFT code's correction for the incomplete basis, without phonons or spin–orbit coupling, but for the values that name the coupling", "program": "The DFT code, with the basis correction from", "known_error": "In our tests on 28 compounds of Ti, V or Cr, G₀W₀ from r²SCAN with the basis correction and the self-energy's diagonal alone missed 9 measured band gaps by 0.3 eV on average (by 6% in the median) and by 0.9 at worst, and was too wide in 7 and too narrow in 2. It lay from 0.27 eV below to 2.61 eV above the 19 measured optical gaps, which excitons can lower, and differed from them by 32% in the median. Spin–orbit coupling was included in 24 of those tests."}, "notes": ["For the gap with spin–orbit coupling, each band edge is moved as the coupling moves it in r²SCAN.", "Excitons absorb light below this gap: by some tens of meV in a covalent semiconductor, by up to several tenths of an eV in an oxide, and by 1 to 4 eV where molecular ions or separate groups, such as NO₂⁻ or VO₄³⁻, hold them.", "Coordinates of k are in the reciprocal axes of the conventional cell."], "caution": "Some of these results are doubtful; see the notes after them.", "values": {"band_gap_eV": 3.5, "gap_type": "direct, or nearly so", "valence_top_at": "Γ", "conduction_bottom_at": "Γ", "least_direct_gap_eV": 3.5, "numerical_error_eV": 0.25, "quasiparticle_weight_at_valence_top": 0.74, "quasiparticle_weight_at_conduction_bottom": 0.75, "gap_between_the_same_states_in_r²SCAN_eV": 2.31, "gap_between_the_same_states_with_bare_exchange_eV": 14.4, "band_gap_with_spin_orbit_eV": 3.48, "least_direct_gap_with_spin_orbit_eV": 3.48}, "measured": ["The measured band gap is 3.25 eV, at an unstated temperature, for the crystal whose published structure has space group Pm-3m (quoted by Ricca and Aschauer, arXiv:2202.01073, 2022).", "The measured least direct gap is 3.77 eV, at 300 K, by spectroscopic ellipsometry, on a single crystal, for the crystal whose published structure has space group Pm-3m (Rössle et al., arXiv:1309.1245, 2013).", "A measured gap includes the effects of vibrations and of spin–orbit coupling, which usually narrow it, and an optical one is lower again by the exciton's binding. Where the gap is indirect, a value that isn't said to be direct or indirect may be the lowest direct gap.", "Measured: band gap 3.2 eV (single crystal, 4.2 K, spectroscopic ellipsometry).", "Measured: band gap 3.26 eV (perovskite, single crystal, 3 K, optical absorption)."], "structure": {"cell": {"a": 5.518, "c": 7.827}, "sites": [["Sr", "4b", 0, 0.5, 0.25], ["Ti", "4c", 0, 0, 0], ["O", "4a", 0, 0, 0.25], ["O", "8h", 0.2333, 0.7333, 0]], "relaxed_in": "r²SCAN", "starting_structure": "a calculated one from the Open Quantum Materials Database"}, "ground_state": {"method": "r²SCAN", "program": "dft", "energy_above_hull_meV_per_atom": 0, "band_gap_eV": 2.31, "magnetic_order": "none"}, "notes_on_the_results": {"notes": ["Other k-points, in another valley or along a flat band, lie so near an edge in energy that whether the gap is direct is too close to tell. Taken at face value, the valence band is 0.01 eV lower at a point near k = (0.17, 0.17, 0) than at Γ.", "On 64 k-points, with the screening and the empty bands cut off at 100 eV, G₀W₀'s gap is an unconverged 3.49 eV between the final edge states. Extrapolating the mesh, from 16 and 64 points, changes that by +0.02 eV. The DFT code's own correction for the incomplete basis, taken from two further runs on that finer mesh, one without it and one with it and with the program's own choice of bands and screening cutoff, changes it by −0.02 eV. The numerical error is about ±0.25 eV, mostly from the basis. The basis's share of that error isn't measured for this crystal, but is taken as 40% of the correction, and at least 0.25 eV.", "The compact d levels of Ti converge very slowly with the basis in GW, so where they form a band edge, the gap rests on the DFT code's correction for that basis, and may be off by a few tenths of an eV. Its accuracy isn't established for Ti, where the error may be larger.", "Spin–orbit coupling changes r²SCAN's gap by under 0.02 eV.", "As is usual, this G₀W₀ takes only the self-energy's diagonal, and linearises the quasiparticle equation. The weights Z are from the runs without the basis correction.", "The DFT code gives the quasiparticle levels and their correction for the basis, and our own scripts extrapolate them in k-points and interpolate them onto a denser mesh of k-points.", "The remaining notes are on the crystal's structure and ground state.", "The crystal's relaxation began in space group Cmcm with 20 atoms in the primitive cell, and ended within 0.03 Å of the higher symmetry of space group I4/mcm."]}, "run_times": {"this_property": ["G₀W₀@r²SCAN quasiparticle energies with their ground state, 2 runs (10 atoms, 311 bands, 100 eV screening cutoff): 12 s (16 k-points) and 35 s (4×4×4 k-mesh) on 4 vCPUs (AMD EPYC).", "r²SCAN single point with band energies (10 atoms, 75 k-points, bands at 6 k-points): 5 s on 4 vCPUs (AMD EPYC).", "G₀W₀@r²SCAN quasiparticle energies without the basis correction, with their ground state (10 atoms, 4×4×4 k-mesh, 311 bands, 100 eV screening cutoff): 48 s on 4 vCPUs (Intel Xeon).", "G₀W₀@r²SCAN quasiparticle energies with the basis correction, with their ground state (10 atoms, 4×4×4 k-mesh, 227 bands, 100 eV screening cutoff): 57 s on 4 vCPUs (Intel Xeon).", "r²SCAN+SOC single point with band energies (10 atoms, 75 k-points, with a search for the band edges over many further k-points): 18 s on 16 vCPUs (AMD EPYC).", "Together these used 15 vCPU-minutes."]}}